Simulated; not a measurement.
{"formula": "Sn4Se3S2", "space_group": "C2/m", "property": "plasma frequency and Fermi velocity", "method": {"name": "r²SCAN+rVV10", "program": "The DFT code and BoltzTraP2 26.3.1", "known_error": "In our tests on 28 metals, its plasma frequencies missed the measured ones by 13% in the median and were mostly too high, most of all in the magnets Fe and FeSn, at 1.7 and 2.6 times the measured."}, "notes": ["BoltzTraP2 interpolated the bands from 1909 irreducible k-points. The sums over the Fermi surface are at 300 K, without spin–orbit coupling. The plasma frequency is Drude's, unscreened. All electrons are taken to have one mean free path λ, which isn't calculated. Correlations that make electrons heavier are left out."], "structure": {"cell": {"a": 13.532, "b": 4.088, "c": 10.129, "beta": 121.91}, "sites": [["Sn", "4i", 0.2089, 0, 0.3165], ["Sn", "4i", 0.4007, 0, 0.1071], ["Se", "2a", 0, 0, 0], ["Se", "4i", 0.19, 0, 0.795], ["S", "4i", 0.3863, 0, 0.6133]], "relaxed_in": "r²SCAN+rVV10", "starting_structure": "a calculated one from the Alexandria database"}, "values": {"plasma_frequency_eV": 2.62, "rms_fermi_velocity_1e5_m_per_s": 4.52, "resistivity_times_mean_free_path_1e-16_ohm_m2": 34.7, "lowest_plasma_frequency_eV": 2.19, "highest_plasma_frequency_eV": 2.95, "resistivity_times_mean_free_path_along_best_axis_1e-16_ohm_m2": 29.1, "resistivity_times_mean_free_path_along_worst_axis_1e-16_ohm_m2": 48.5}, "ground_state": {"method": "r²SCAN+rVV10", "program": "dft", "energy_above_hull_meV_per_atom": 73, "magnetic_order": "none"}, "notes_on_the_results": {"notes": ["The plasma frequency is 2.95 eV along b, 2.68 at 4° from the normal to the ab plane and 2.19 at 4° from a, with a root mean square of 2.62. On their own k-mesh, these sums have 0.34 states per eV and atom at the Fermi level.", "The resistivity times λ is 29.1 × 10⁻¹⁶ Ω m² along b, 31.8 at 3° from the normal to the ab plane and 48.5 at 3° from a, with a harmonic mean of 34.7."]}, "run_times": {"this_property": ["r²SCAN+rVV10 single point with band energies, 7 runs (9 atoms, 200 k-points): from 10 s (bands at 88 k-points) to 42 s (bands at 1,909 k-points) on 16 vCPUs (AMD EPYC), summing to 3.0 min.", "BoltzTraP2, band interpolation and Boltzmann transport, 4 runs (9 atoms, 4 bands): from 2 s (88 irreducible k-points) to 14 s (1,909 irreducible k-points) on 4 vCPUs (Intel Xeon), summing to 22 s.", "Together these used 49 vCPU-minutes."]}}